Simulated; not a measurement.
{"formula": "PdPtAuIn", "space_group": "Pmmm", "property": "plasma frequency and Fermi velocity", "method": {"name": "r²SCAN", "program": "The DFT code and BoltzTraP2 26.3.1", "known_error": "In our tests on 28 metals, its plasma frequencies missed the measured ones by 13% in the median and were mostly too high, most of all in the magnets Fe and FeSn, at 1.7 and 2.6 times the measured."}, "notes": ["BoltzTraP2 interpolated the bands from 3324 irreducible k-points. The sums over the Fermi surface are at 300 K, without spin–orbit coupling. The plasma frequency is Drude's, unscreened. All electrons are taken to have one mean free path λ, which isn't calculated. Correlations that make electrons heavier are left out."], "values": {"plasma_frequency_eV": 3.86, "rms_fermi_velocity_1e5_m_per_s": 7.92, "resistivity_times_mean_free_path_1e-16_ohm_m2": 27.0, "lowest_plasma_frequency_eV": 3.28, "highest_plasma_frequency_eV": 4.53, "resistivity_times_mean_free_path_along_best_axis_1e-16_ohm_m2": 20.5, "resistivity_times_mean_free_path_along_worst_axis_1e-16_ohm_m2": 35.5}, "structure": {"cell": {"a": 3.884, "b": 4.135, "c": 4.154}, "sites": [["Pd", "1a", 0, 0, 0], ["Pt", "1g", 0, 0.5, 0.5], ["Au", "1f", 0.5, 0.5, 0], ["In", "1d", 0.5, 0, 0.5]], "relaxed_in": "r²SCAN", "starting_structure": "a calculated one from the Alexandria database"}, "ground_state": {"method": "r²SCAN", "program": "dft", "energy_above_hull_meV_per_atom": 0, "magnetic_order": "none"}, "notes_on_the_results": {"notes": ["The plasma frequency is 4.53 eV along a, 3.66 along b and 3.28 along c, with a root mean square of 3.86. On their own k-mesh, these sums have 0.15 states per eV and atom at the Fermi level.", "The resistivity times λ is 20.5 × 10⁻¹⁶ Ω m² along a, 29.2 along b and 35.5 along c, with a harmonic mean of 27.0."]}, "run_times": {"this_property": ["r²SCAN single point with band energies, 5 runs (4 atoms, 640 k-points): from 13 s (bands at 189 k-points) to 19 s (bands at 320 k-points) on 4 vCPUs (AMD EPYC), summing to 82 s.", "r²SCAN single point with band energies, 3 runs (4 atoms, 640 k-points): from 11 s (bands at 1,224 k-points) to 13 s (bands at 1,662 k-points) on 16 vCPUs (AMD EPYC), summing to 35 s.", "BoltzTraP2, band interpolation and Boltzmann transport, 3 runs (4 atoms, 5 bands): from 11 s (189 irreducible k-points) to 20 s (1,224 irreducible k-points) on 4 vCPUs (AMD EPYC), summing to 45 s.", "BoltzTraP2, band interpolation and Boltzmann transport (4 atoms, 5 bands, 3,324 irreducible k-points): 41 s on 32 vCPUs (Intel Xeon).", "Together these used 40 vCPU-minutes."]}}